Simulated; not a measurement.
{"formula": "TeSe3O", "space_group": "P1", "property": "Seebeck coefficient against doping and temperature", "of": {"carriers": "electrons"}, "method": {"name": "Boltzmann equation at a constant relaxation time, on r²SCAN's bands with spin–orbit coupling and without rVV10", "program": "The DFT code and BoltzTraP2 26.3.1", "known_error": "In our only tests with gaps over 1 eV in r²SCAN, on three oxides and TiCoSb, whose gaps reach 2.2 eV, it fell short of all 14 measured coefficients, typically by a third. Our checks add no k-points between the lines that a note describes, so a value can occasionally be off by several times what they show, above all where many bands cross near an edge, as in a supercell."}, "notes": ["Each mass is that of one parabolic band with as many electrons and the same conductivity or Seebeck coefficient.", "The values without an axis are for grains of all orientations side by side. In so low a symmetry the axes are the conductivity's principal ones, which are found anew at each doping and temperature.", "While one sign of carrier conducts, the coefficient depends on how the relaxation time changes with energy, and not on its length. The second set of values has scattering in proportion to the density of states, which in doped crystals missed measurements by more, nearly always falling short, and sometimes had the wrong sign.", "The highest power factor is sought among the dopings of 10¹⁷ to 10²¹ per cm³ that give the coefficient the carriers' own sign, and leave the Fermi level within 0.5 eV of the gap.", "Doping only moves the Fermi level in the static crystal's bands, which is crude at 10²¹ per cm³. Phonon drag and polarons are left out, and whether the crystal can be so doped or so heated isn't calculated.", "The remaining notes are on the crystal's structure and ground state.", "The gap in r²SCAN+rVV10 is typically 20 to 30% too narrow, by our tests."], "caution": "The crystal's structure or ground state is in some doubt; see the notes after the results.", "values": {"net_doping_per_cm3": [1e+18, 1e+19, 1e+20, 1e+21], "seebeck_coefficient_microvolt_per_K": {"300 K": [-644, -447, -253, -87], "600 K": [-719, -521, -323, -130], "900 K": [-743, -549, -351, -150]}, "seebeck_coefficient_with_scattering_by_density_of_states_microvolt_per_K": {"300 K": [-591, -394, -206, -63], "600 K": [-682, -484, -288, -108], "900 K": [-720, -527, -329, -138]}, "seebeck_coefficient_by_axis_microvolt_per_K": {"best conducting": {"300 K": [-650, -452, -258, -92], "600 K": [-723, -525, -327, -132], "900 K": [-747, -551, -352, -150]}, "second": {"300 K": [-624, -426, -234, -76], "600 K": [-707, -508, -312, -124], "900 K": [-733, -544, -346, -149]}, "third": {"300 K": [-648, -450, -254, -77], "600 K": [-714, -516, -318, -126], "900 K": [-736, -549, -350, -154]}}, "conductivity_over_relaxation_time_1e18_per_ohm_m_s": {"300 K": [0.016, 0.16, 1.6, 15], "600 K": [0.015, 0.15, 1.4, 13], "900 K": [0.013, 0.13, 1.2, 11]}, "conductivity_over_relaxation_time_by_axis_1e18_per_ohm_m_s": {"best conducting": {"300 K": [0.033, 0.33, 3.2, 32], "600 K": [0.03, 0.3, 3.0, 28], "900 K": [0.027, 0.27, 2.6, 24]}, "second": {"300 K": [0.0097, 0.096, 0.93, 7.3], "600 K": [0.0075, 0.075, 0.74, 6.3], "900 K": [0.0063, 0.062, 0.62, 5.4]}, "third": {"300 K": [0.0066, 0.066, 0.66, 5.5], "600 K": [0.0058, 0.058, 0.57, 4.9], "900 K": [0.005, 0.05, 0.49, 4.3]}}, "undoped_seebeck_coefficient_microvolt_per_K": {"900 K": -251}, "undoped_seebeck_coefficient_with_scattering_by_density_of_states_microvolt_per_K": {"900 K": -264}, "undoped_seebeck_coefficient_by_axis_microvolt_per_K": {"best conducting": {"900 K": -504}, "second": {"900 K": 234}, "third": {"900 K": -134}}, "undoped_conductivity_over_relaxation_time_1e18_per_ohm_m_s": {"900 K": 0.0012}, "undoped_conductivity_over_relaxation_time_by_axis_1e18_per_ohm_m_s": {"best conducting": {"900 K": 0.0021}, "second": {"900 K": 0.00097}, "third": {"900 K": 0.0006}}, "undoped_carriers_of_each_sign_per_cm3": {"900 K": 6.2e+16}, "fermi_level_above_the_conduction_band_bottom_eV": {"300 K": [-0.13, -0.07, 0.0, 0.1], "600 K": [-0.31, -0.19, -0.07, 0.08], "900 K": [-0.52, -0.34, -0.16, 0.05]}, "conductivity_mass_in_electron_masses": {"300 K": [1.7, 1.7, 1.7, 1.9], "600 K": [1.9, 1.9, 2.0, 2.1], "900 K": [2.2, 2.2, 2.3, 2.5]}, "seebeck_mass_in_electron_masses": {"300 K": [3.2, 3.2, 3.2, 3.1], "600 K": [2.9, 2.9, 2.8, 2.5], "900 K": [2.4, 2.4, 2.4, 2.0]}, "highest_power_factor_over_relaxation_time_1e10_W_per_m_K2_s": {"300 K": 14, "600 K": 25, "900 K": 27}, "doping_at_that_power_factor_per_cm3": {"300 K": 4e+20, "600 K": 6e+20, "900 K": 7e+20}, "seebeck_coefficient_at_that_power_factor_microvolt_per_K": {"300 K": -148, "600 K": -175, "900 K": -188}, "gap_of_these_bands_eV": 1.47}, "structure": {"cell": {"a": 4.244, "b": 8.382, "c": 8.021, "alpha": 80.02, "beta": 84.12, "gamma": 76.17}, "sites": [["Te", "1a", 0, 0, 0], ["Te", "1a", 0.4194, 0.1276, 0.6129], ["Se", "1a", 0.1905, 0.6781, 0.0562], ["Se", "1a", 0.1379, 0.7744, 0.5102], ["Se", "1a", 0.2838, 0.3642, 0.8166], ["Se", "1a", 0.4877, 0.6732, 0.2886], ["Se", "1a", 0.8934, 0.5628, 0.6702], ["Se", "1a", 1.0449, 0.2538, 0.3942], ["O", "1a", 0.0837, 1.0224, 0.7573], ["O", "1a", 0.5671, 0.0151, 0.9612]], "relaxed_in": "r²SCAN+rVV10", "starting_structure": "a calculated one from the Alexandria database"}, "ground_state": {"method": "r²SCAN+rVV10", "program": "dft", "energy_above_hull_meV_per_atom": 134, "magnetic_order": "none"}, "notes_on_the_results": {"notes": ["The bands have a gap of 1.47 eV, against a gap of 1.51 eV without spin–orbit coupling.", "Within 0.3 eV of their bottom, the conduction bands have minima at a point near k = (0.04, 0.08, 0.19) (2 valleys, in one spin–orbit branch) and at Γ (one valley, in one spin–orbit branch, 0.03 eV higher). Here k is in the reciprocal axes of the conventional cell. Valleys with a barrier of under 15 meV between them count as one. Where the coupling parts the spins, a valley that is named for a point may lie beside it. Where two bands cross, the interpolation can make the crossing look like a valley.", "The sums count the calculated bands' states within 1.2 eV of the band edges, with BoltzTraP2's limit on the Fermi function's argument (fd._FD_XMAX) set to 60. For the second set, our script finds the mean squared velocity at each energy in bins of 0.005 meV, on up to eight randomly shifted k-meshes.", "BoltzTraP2 interpolated the bands from 1,956 k-points that symmetry leaves distinct, and misses further points near the edges by about 1 meV. The crystal's lattice planes lie up to 8.0 Å apart, so each k-point near a band edge was put on a line of 16 across the zone, at right angles to those planes. As a check, the sums were repeated with lines of half as many, and with a Fourier series that is smoother from one line to the next, each time with other random shifts. That changes the given tables of Seebeck coefficients and conductivities by 1% or less, with a coefficient's size taken as at least 86 μV/K and at most 500.", "The undoped values hang on the gap, and the coefficient above all on the assumption that electrons and holes have the same relaxation time. At 900 K they hold only for a perfect crystal, since a real one's defects can outnumber so few carriers. At 300 and 600 K so few carriers cross the gap that they aren't given.", "The remaining notes are on the crystal's structure and ground state.", "The crystal's relaxation moved far from the starting structure."]}, "run_times": {"this_property": ["r²SCAN single point (10 atoms, 48 k-points): 24 s on 4 vCPUs (AMD EPYC).", "r²SCAN single point (10 atoms, 144 k-points): 18 s on 16 vCPUs (AMD EPYC).", "r²SCAN single point with band energies (10 atoms, 48 k-points, bands at 154 k-points): 24 s on 16 vCPUs (AMD EPYC).", "r²SCAN single point with band energies, 2 runs (10 atoms, 48 k-points): 27 s (bands at 15 k-points) and 34 s (bands at 30 k-points) on 4 vCPUs (AMD EPYC).", "r²SCAN+SOC single point with band energies, 4 runs (10 atoms, 48 k-points): from 54 s to 2.0 min (both of those: bands at 150 k-points) on 16 vCPUs, summing to 5.1 min.", "r²SCAN+SOC single point with band energies, 6 runs (10 atoms, 48 k-points): from 2.8 min to 6.1 min (both of those: bands at 248 k-points) on 16 vCPUs (Intel Xeon), summing to 27 min.", "BoltzTraP2, band interpolation and Boltzmann transport, 3 runs (10 atoms, 20 bands): from 22 s (1,956 irreducible k-points) to 56 s (1,464 irreducible k-points) on 4 vCPUs (AMD EPYC), summing to 2.2 min.", "BoltzTraP2, band interpolation and search for valleys (10 atoms, 20 bands, 477 irreducible k-points): 4 s on 4 vCPUs (Intel Xeon).", "Together these used 9.1 vCPU-hours."]}}